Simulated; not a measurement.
{"formula": "C14H6N4O7", "space_group": "P2_1", "property": "spin–orbit splittings at the band edges", "method": {"name": "r²SCAN with spin–orbit coupling", "program": "dft", "known_error": "In our tests on 11 semiconductors with no atom heavier than tellurium, r²SCAN's split-off energies were typically 5% under the measured ones (in Carrier and Wei, arXiv:cond-mat/0403409), while its gaps are usually too narrow, and its spin splittings have had only one test against measurement (Sakano et al., arXiv:1205.3005)."}, "notes": ["The bands, and so the gap, were made self-consistent with spin–orbit coupling, with no atom moved.", "Coordinates of k are in the reciprocal axes of the conventional cell."], "caution": "The crystal's structure or ground state is in some doubt; see the notes after the results.", "structure": {"cell": {"a": 8.636, "b": 7.371, "c": 10.409, "beta": 99.28}, "sites": [["C", "2a", 0.0047, 0, 0.2635], ["C", "2a", 0.0109, 0.3487, 0.6575], ["C", "2a", 0.0794, 0.6625, 0.9575], ["C", "2a", 0.0956, 0.8228, 0.4555], ["C", "2a", 0.1119, 0.5306, 0.8522], ["C", "2a", 0.1261, 0.1255, 0.3002], ["C", "2a", 0.2147, 0.9496, 0.4925], ["C", "2a", 0.2224, 0.7512, 0.0355], ["C", "2a", 0.2291, 0.1012, 0.4157], ["C", "2a", 0.285, 0.6876, 0.1614], ["C", "2a", 0.2904, 0.9067, -0.0009], ["C", "2a", 0.4037, 0.7829, 0.2472], ["C", "2a", 0.4027, 1.0098, 0.082], ["C", "2a", 0.4565, 0.9518, 0.2052], ["H", "2a", 0.0868, 0.7044, 0.5156], ["H", "2a", 0.1059, 0.2537, 0.6866], ["H", "2a", 0.1369, 0.2435, 0.2407], ["H", "2a", 0.2965, 0.929, 0.5817], ["H", "2a", 0.3204, 0.2001, 0.447], ["H", "2a", 0.4426, 0.1372, 0.0476], ["O", "2a", 0.0444, 0.1772, 0.0036], ["O", "2a", 0.1229, 0.9054, 0.8039], ["O", "2a", 0.2382, 0.4532, 0.8788], ["O", "2a", 0.3218, 0.0884, 0.8256], ["O", "2a", 0.3478, 0.5366, 0.3342], ["O", "2a", 0.365, 0.4951, 0.61], ["O", "2a", 0.4147, 0.7208, 0.7446], ["N", "2a", 0.2415, 0.9732, 0.8666], ["N", "2a", 0.2526, 0.5352, 0.218], ["N", "2a", 0.4326, 0.5641, 0.71], ["N", "2a", 0.4411, 0.6872, 0.3546]], "relaxed_in": "r²SCAN+rVV10", "starting_structure": "a measured one from the Crystallography Open Database"}, "values": {"r²SCAN_gap_without_the_coupling_eV": 1.7, "r²SCAN_gap_with_the_coupling_eV": 1.7, "valence_top_at": "zone-boundary point k = (0.5, 0, −0.5)", "conduction_bottom_at": "Γ", "valence_spin_splitting_meV": 0, "valence_spin_splitting_coefficient_α_eV_Å": "under 0.05", "conduction_spin_splitting_meV": 0, "conduction_spin_splitting_coefficient_α_eV_Å": "under 0.05"}, "ground_state": {"method": "r²SCAN+rVV10", "program": "dft", "energy_above_hull_meV_per_atom": 572, "magnetic_order": "none"}, "notes_on_the_results": {"notes": ["Without the coupling, neither edge is a threefold level that lies clear of the other bands, so no split-off energy is given.", "Spins at the valence edge: the band's two branches lie within 1 meV of each other. Near the zone-boundary point k = (0.5, 0, −0.5) they have no splitting that is linear in k, or one with a coefficient under 0.05 eV Å.", "Spins at the conduction edge: the band's two branches lie within 1 meV of each other. Near Γ they have no splitting that is linear in k, or one with a coefficient under 0.05 eV Å.", "The remaining notes are on the crystal's structure and ground state.", "Its volume ends 6% smaller than in the measured structure from which it began. The calculation leaves out thermal and zero-point expansion.", "In our tests on crystals of molecules, so narrow a gap in r²SCAN+rVV10 was typically 25 to 40% narrower than HSE06's, which may itself be too narrow."]}, "run_times": {"this_property": ["r²SCAN single point, 2 runs (62 atoms): 10 s (18 k-points) and 23 s (60 k-points) on 16 vCPUs (AMD EPYC).", "r²SCAN single point with band energies, 3 runs (62 atoms, 18 k-points): from 11 s (bands at 10 k-points) to 37 s (bands at 44 k-points) on 16 vCPUs, summing to 63 s.", "r²SCAN+SOC single point with band energies (62 atoms, 18 k-points, with a search for the band edges over many further k-points): 6.3 min on 16 vCPUs (Intel Xeon).", "Together these used 2.1 vCPU-hours."]}}